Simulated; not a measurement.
{"formula": "Sr2MgSi2O7", "space_group": "P-42_1m", "property": "an insulator's quasiparticle gap, as photoemission measures it", "method": {"name": "G₀W₀, starting from the crystal as relaxed in r²SCAN", "program": "dft", "settings": {"start": "HSE06"}, "as_run": ["G₀W₀ from HSE06, by the DFT code, on the structure that r²SCAN relaxed in the DFT code, with the screening's full dependence on frequency and without spin–orbit coupling or phonons."], "by_quantity": ["band gap, least direct gap: G₀W₀ from HSE06"], "in_general": "One step of many-body perturbation theory corrects a starting functional's band edges for screened exchange and correlation. Excitons, phonons and spin–orbit coupling, which usually lower absorption edges, are left out. Started from r²SCAN it averaged 0.1 eV above 24 simple solids' measured gaps, and started from HSE06 0.3, scattering by 0.2. From r²SCAN, shallow filled d levels left gaps too narrow, by 1.4 eV in CuCl and 0.5 in ZnO, probably partly because our basis is incomplete. The DFT code calculates the quasiparticle levels. Our own scripts extrapolate them in plane waves and k-points, interpolate the corrections onto the crystal's denser bands, and for heavy atoms may estimate spin–orbit coupling from its effect in r²SCAN.", "caveats": ["Those differ slightly, which adds to the error of any difference between the runs, and can by itself fail a check."]}, "notes": ["G₀W₀ from HSE06, by the DFT code, on the structure that r²SCAN relaxed in the DFT code, with the screening's full dependence on frequency and without spin–orbit coupling or phonons."], "values": {"band_gap_by_G₀W₀_from_HSE06_in_eV": 8.18, "least_direct_gap_by_G₀W₀_from_HSE06_in_eV": 8.51, "excess_of_the_least_direct_gap_over_the_band_gap_by_G₀W₀_from_HSE06_in_eV": 0.33}, "structure": {"cell": {"a": 8.013, "c": 5.163}, "sites": [["Sr", "4e", 0.1653, 0.6653, 0.492], ["Mg", "2a", 0, 0, 0], ["Si", "4e", 0.3613, 0.8613, 0.0561], ["O", "2c", 0, 0.5, 0.8369], ["O", "4e", 0.3601, 0.8601, 0.7454], ["O", "8f", 0.0794, 0.1899, 0.8019]], "relaxed_in": "r²SCAN", "starting_structure": "a measured one from the Crystallography Open Database"}, "notes_on_the_results": {"notes": ["Band gap by G₀W₀: 8.18 eV, indirect, from Z to Γ. The least direct gap is 8.51 eV, at Γ.", "In HSE06, G₀W₀'s two edge states lie 6.32 eV apart. With bare exact exchange in place of HSE06's exchange and correlation they would lie 14.6 eV apart, so screening takes back 6.5 eV. The quasiparticles' weights Z are 0.82 at the top and 0.88 at the bottom.", "Convergence: 16 k-points, with the screening and the empty bands cut off at 100 eV, give an unconverged 7.56 eV. Extrapolating the mesh, from 8 and 16 points, changes that by −0.02 eV. Extrapolating the basis, by runs with harder PAW files and cutoffs of up to 260 eV on a coarser mesh, from r²SCAN, and by a remainder that is fitted to higher cutoffs in small cells, changes it by +0.64 eV. The numerical error is about ±0.10 eV, mostly from the basis.", "Spin–orbit coupling changes r²SCAN's gap by under 0.02 eV."], "on_the_method": {"caveats": ["The numerical error is about ±0.10 eV, mostly from the basis."], "uncertainty_of_the_calculation": {"band gap": "0.1 eV"}}}, "run_times": {"this_calculation": ["G₀W₀@HSE06 quasiparticle energies with their ground state (24 atoms, 8 k-points, 833 bands, 100 eV screening cutoff): 2.6 min on 4 vCPUs (Intel Xeon).", "G₀W₀@HSE06 quasiparticle energies with their ground state (24 atoms, 16 k-points, 833 bands, 100 eV screening cutoff): 2.0 min on 16 vCPUs (Intel Xeon).", "G₀W₀@r²SCAN quasiparticle energies with their ground state (24 atoms, 2 k-points, 833 bands, 100 eV screening cutoff): 12 s on 4 vCPUs (AMD EPYC).", "G₀W₀@r²SCAN quasiparticle energies with their ground state, 2 runs (24 atoms, 2 k-points): 92 s (890 bands, 105 eV screening cutoff) and 20 min (1,676 bands, 165 eV screening cutoff) on 4 vCPUs (AMD EPYC).", "G₀W₀@r²SCAN quasiparticle energies with their ground state (24 atoms, 2 k-points, 3,236 bands, 260 eV screening cutoff): 21 min on 16 vCPUs (Intel Xeon).", "r²SCAN single point with band energies (24 atoms, 24 k-points, bands at 2 k-points): 7 s on 4 vCPUs (AMD EPYC).", "r²SCAN+SOC single point with band energies (24 atoms, 24 k-points, with a search for the band edges over many further k-points): 21 s on 16 vCPUs (AMD EPYC).", "Together these used 7.9 vCPU-hours."]}}